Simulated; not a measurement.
{"formula": "SrAuSi3", "space_group": "I4mm", "property": "the elastic constants, and the bulk, shear and Young's moduli, in HSE06", "method": {"name": "small strains in HSE06, starting from the crystal as relaxed in HSE06", "program": "dft", "run_in": "HSE06", "as_run": ["The DFT code strained the relaxed crystal in HSE06. Its stresses are corrected for a coarse k-mesh by runs of r²SCAN. r²SCAN has next to no gap there, so a second coarse mesh checks that correction."], "in_general": "The crystal is relaxed in HSE06, with D3 dispersion if its ground state is in HSE06+D3 or has layers, chains or molecules, and strained slightly along each independent direction, in its magnetic order. Each cell's atoms are relaxed on a coarse k-mesh, and r²SCAN's change of stress on a fine one corrects for that, except in magnetic, correlated or nearly gapless insulators. The moduli are Hill's means at 0 K. The DFT code relaxes the crystal and each strained cell's atoms, and gives the stresses. Our own scripts combine them and fit the constants.", "caveats": ["Those differ slightly, which adds to the error of any difference between the runs, and can by itself fail a check."]}, "values": {"bulk_modulus_in_HSE06_in_GPa": 89, "shear_modulus_in_HSE06_in_GPa": 47, "Young's_modulus_in_HSE06_in_GPa": 119}, "structure": {"cell": {"a": 4.403, "c": 9.998}, "sites": [["Sr", "2a", 0, 0, 0], ["Au", "2a", 0, 0, 0.3651], ["Si", "2a", 0, 0, 0.6177], ["Si", "4b", 0, 0.5, 0.2413]], "relaxed_in": "HSE06", "starting_structure": "a calculated one from the Materials Project"}, "notes_on_the_results": {"notes": ["The DFT code strained the relaxed crystal in HSE06. Its stresses are corrected for a coarse k-mesh by runs of r²SCAN. r²SCAN has next to no gap there, so a second coarse mesh checks that correction.", "Elastic constants in GPa (atoms relaxed under strains of about 2%, x along a and y in the plane of a and b): C₁₁ = 139, C₁₂ = 67.4, C₁₃ = 60.3, C₃₃ = 146, C₄₄ = 60.4, C₆₆ = 39.4.", "A polycrystal, by Hill's mean: bulk modulus 89.0 GPa, shear modulus 46.7 GPa, Young's modulus 119 GPa, Poisson's ratio 0.28.", "With 243 k-points on the coarse mesh in place of 147, the bulk and shear moduli are 88.9 and 47.2 GPa, and single strains' stiffnesses move by up to 3%.", "Held at HSE06's lattice and not its own, and with its atoms relaxed, r²SCAN gives a bulk modulus of 90.1 GPa and a shear modulus of 46.6 GPa."], "on_the_method": {"caveats": ["With 243 k-points on the coarse mesh in place of 147, the bulk and shear moduli are 88.9 and 47.2 GPa, and single strains' stiffnesses move by up to 3%."]}}, "run_times": {"this_calculation": ["r²SCAN relaxation in a fixed cell for the elastic constants, 5 runs (5 atoms, 15×15×15 k-mesh, 4 steps): 41 s to 1.9 min each on 16 vCPUs, summing to 5.5 min.", "HSE06 relaxation in a fixed cell for the elastic constants, 4 runs (5 atoms, 147 k-points): from 2.7 min (5 steps) to 4.2 min (4 steps) on 16 vCPUs (Intel Xeon), summing to 15 min.", "r²SCAN single point for the elastic constants, 8 runs (5 atoms): from 6 s (147 k-points) to 8 s (243 k-points) on 4 vCPUs (AMD EPYC), summing to 55 s.", "r²SCAN single point for the elastic constants, 4 runs (5 atoms, 15×15×15 k-mesh): 14 to 17 s each on 16 vCPUs, summing to 62 s.", "HSE06 single point for the elastic constants, 4 runs (5 atoms, 243 k-points): 43 s to 1.9 min each on 16 vCPUs, summing to 4.6 min.", "Together these used 7.0 vCPU-hours."]}}